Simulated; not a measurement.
{"material": "amorphous Zn₅₂Ga₄₈ oxide", "nominal_atomic_percent": {"Ga": 21.43, "O": 55.36, "Zn": 23.21}, "how_its_cells_were_made": "The learned potential PET-MAD-S 1.6 cooled 6 melts of about 103 atoms (starting temperature 2900 to 3300 K) at 63 to 72 K/ps, with its pressure corrected to DFT's, to 45% of their starting temperature, and then to 300 K in a few ps. VASP, in r²SCAN+rVV10 without spin, then relaxed each glass's atoms and volume at 0 K. Springs kept the hot anions from pairing. So fast a quench leaves more disorder than a real glass has, and the composition may really crystallise or unmix.", "cell": "Number 6 of 6. One cell's values scatter about the glass's.", "atoms_in_the_cell": {"Ga": 22, "O": 57, "Zn": 24}, "structure": {"method": "A learned potential's quench, last relaxed in r²SCAN+rVV10 by our DFT code.", "cubic_cell_side_angstrom": 10.893, "positions_angstrom": {"Ga": [[9.51, 4.33, 9.95], [4.46, 0.21, 2.0], [10.36, 10.1, 7.75], [2.25, 10.84, 10.5], [5.69, 4.48, 4.68], [1.39, 1.5, 2.51], [0.66, 6.73, 2.25], [7.46, 5.8, 2.38], [3.55, 0.51, 4.92], [6.59, 1.42, 3.93], [7.16, 6.92, 5.47], [9.55, 0.63, 3.26], [4.34, 6.37, 7.13], [3.23, 1.27, 7.98], [2.76, 3.69, 6.29], [8.01, 1.61, 9.14], [4.05, 4.41, 9.48], [1.34, 5.27, 8.21], [7.84, 9.09, 9.18], [9.73, 6.51, 7.71], [7.98, 9.67, 5.67], [10.86, 4.58, 4.97]], "O": [[7.85, 1.05, 2.63], [9.78, 10.09, 2.12], [8.45, 0.4, 4.94], [6.86, 2.96, 4.87], [1.44, 3.44, 7.59], [0.49, 9.22, 6.37], [8.96, 6.75, 2.02], [2.35, 5.0, 9.77], [2.41, 5.96, 1.96], [0.53, 8.06, 3.52], [1.68, 3.77, 4.81], [2.75, 5.48, 6.91], [7.96, 5.27, 10.05], [4.7, 4.32, 0.34], [8.57, 9.61, 7.42], [6.18, 8.3, 9.13], [10.39, 0.96, 7.19], [4.51, 4.55, 3.21], [9.02, 7.55, 9.1], [10.78, 9.82, 9.55], [7.79, 4.06, 1.71], [5.2, 9.49, 2.37], [6.06, 6.67, 1.51], [2.71, 9.16, 9.98], [3.06, 0.81, 3.12], [10.66, 6.02, 6.06], [4.63, 0.15, 8.37], [9.62, 2.42, 9.68], [1.85, 1.11, 9.12], [6.73, 2.34, 10.35], [3.92, 0.6, 0.3], [8.78, 8.22, 4.74], [7.44, 2.24, 7.56], [3.15, 9.59, 4.9], [8.03, 8.75, 0.28], [7.97, 6.35, 7.01], [0.02, 5.19, 3.19], [10.03, 3.0, 5.21], [1.07, 0.62, 0.86], [5.37, 0.36, 4.81], [4.51, 3.43, 5.86], [4.3, 2.76, 8.62], [5.42, 6.09, 5.7], [5.48, 1.77, 2.29], [2.22, 3.11, 1.86], [8.13, 10.85, 9.81], [6.43, 8.66, 5.51], [0.8, 7.1, 8.26], [3.76, 8.07, 7.39], [7.25, 5.6, 4.15], [10.67, 4.08, 0.46], [10.38, 2.12, 2.34], [5.2, 5.5, 8.56], [10.34, 4.92, 8.48], [2.62, 1.43, 6.21], [0.53, 0.51, 4.02], [0.25, 7.17, 0.52]], "Zn": [[10.58, 7.73, 5.27], [6.58, 4.38, 0.04], [0.33, 2.15, 8.43], [2.49, 4.53, 3.32], [4.34, 5.96, 1.74], [9.55, 10.1, 0.22], [1.02, 8.16, 9.94], [9.72, 3.99, 2.25], [4.44, 9.13, 8.86], [4.18, 3.08, 1.84], [5.17, 1.28, 9.88], [6.95, 6.48, 8.71], [10.7, 2.0, 0.38], [9.19, 7.12, 0.1], [6.41, 8.57, 1.19], [0.5, 1.61, 5.65], [1.64, 4.6, 0.6], [9.31, 8.44, 2.86], [5.73, 2.82, 7.14], [7.21, 2.13, 1.29], [1.36, 9.64, 4.27], [5.02, 9.21, 4.38], [8.48, 2.25, 5.95], [1.96, 8.27, 7.14]]}}, "density": {"method": "The volume that VASP's r²SCAN+rVV10 gave after the learned potential's quench.", "known_error": "It was 4% from the measured density (root mean square) in 45 oxide glasses and dense films.", "g_per_cm3": 5.16}, "thermal_conductivity": {"method": "Calculated by the harmonic theory of Allen and Feldman, in r²SCAN+rVV10 without spin, by our plane-wave PAW DFT code. That relaxed the cell's atoms again at its volume, to 0.003 eV/Å, and found its force constants by perturbation theory, at 500 eV and Γ. They were interpolated to 4×4×4 wavevectors, with the long-ranged forces of the Born charges. A mode's diffusivity sums its couplings to the others by the heat flux, and we gave that sum's delta function a Gaussian's standard deviation of 0.95 meV, which is four spacings of the lower half of the modes. The modes have Bose–Einstein statistics, and the structure is frozen at every temperature. Anharmonicity, the long free paths of sound waves, any electrons' heat and a film's interfaces are left out.", "known_error": "It usually reads low, and it failed its check on films. For about 55 bulk oxide glasses at room temperature, it gave a median 0.8 of the measured value, and 0.65 to 1.1 for eight in ten. About a quarter of those were measured as diffusivities, which we multiplied by our own heat capacities. For 19 oxide and nitride films the median was 0.8 too, but that range was 0.5 to 1.6, and it predicted the changes between one laboratory's films no better than assuming none. In–Zn and In–Ga–Zn oxides read 0.45 to 0.75, and no oxide of Hf or Zr could be checked. Other temperatures are nearly unchecked, and the cold values can be much lower still, as Si₃N₄'s was at 100 K.", "at_300_k_w_per_m_k": 0.768, "along_x_y_and_z_at_300_k_w_per_m_k": [0.842, 0.694, 0.77], "by_temperature_w_per_m_k": {"100 K": 0.459, "150 K": 0.59, "200 K": 0.673, "250 K": 0.729, "300 K": 0.768, "400 K": 0.816, "500 K": 0.842, "600 K": 0.858}}, "dielectric_response": {"method": "Perturbation theory in r²SCAN+rVV10 by our DFT code, on a shifted 2×2×2 mesh, with the ions' part from the harmonic modes at Γ. One soft mode can dominate that part in a cell.", "known_error": "These weren't themselves checked against measurements. In 356 oxide cells both constants were a median 2% above those of a method in VASP, whose static constant erred by about 25% against measured oxides. That one was 1.6 to 1.8 times too high for five of nine films with much La or Zr, and only 0.4 to 0.6 of the four highest measured constants, those of Nb₂O₅, SrTa₂O₆, LaLuO₃ and a bismuth borate.", "electronic_dielectric_constant": 3.73, "static_dielectric_constant": 12.7, "mean_born_charges_e": {"Ga": 2.87, "O": -1.98, "Zn": 2.06}}, "run_times": ["r²SCAN+rVV10 relaxation, perturbation theory with a field and Allen–Feldman sums in our DFT code (103 atoms): 758 s on 16 vCPUs (AMD EPYC)."]}